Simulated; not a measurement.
{"formula": "YGeF7", "space_group": "P2_1", "property": "Seebeck coefficient against doping and temperature", "of": {"carriers": "holes"}, "method": {"name": "Boltzmann equation at a constant relaxation time, on HSE06's bands with spin–orbit coupling, as our own script fitted them to its levels and r²SCAN's", "program": "The DFT code and BoltzTraP2 26.3.1", "known_error": "In our only tests with gaps over 1 eV in r²SCAN, on three oxides and TiCoSb, whose gaps reach 2.2 eV, it fell short of all 14 measured coefficients, typically by a third."}, "notes": ["BoltzTraP2 interpolated the bands from 100 k-points that symmetry leaves distinct, and misses further points near the edges by about 1 meV.", "Each mass is that of one parabolic band with as many holes and the same conductivity or Seebeck coefficient.", "While one sign of carrier conducts, the coefficient depends on how the relaxation time changes with energy, and not on its length. The second set of values has scattering in proportion to the density of states, which in doped crystals missed measurements by more, nearly always falling short, and sometimes had the wrong sign.", "Doping only moves the Fermi level in the static crystal's bands, which is crude at 10²¹ per cm³. Phonon drag and polarons are left out, and whether the crystal can be so doped or so heated isn't calculated.", "The remaining notes are on the crystal's structure and ground state.", "The gap of a halide in r²SCAN is typically 25 to 35% too narrow, by our tests."], "caution": "Some of these results are doubtful; see the notes after them.", "structure": {"cell": {"a": 5.806, "b": 5.371, "c": 7.852, "beta": 101.95}, "sites": [["Y", "2a", 0.1629, 0, 0.1879], ["Ge", "2a", 0.3075, 0.0146, 0.7216], ["F", "2a", 0.076, 0.6618, 0.0301], ["F", "2a", 0.0644, 0.8047, 0.7106], ["F", "2a", 0.1122, 0.2795, 0.7065], ["F", "2a", 0.262, 0.0053, 0.4893], ["F", "2a", 0.3616, 0.0275, 0.9551], ["F", "2a", 0.4806, 0.2643, 0.2628], ["F", "2a", 0.4574, 0.7319, 0.2781]], "relaxed_in": "r²SCAN", "starting_structure": "a guess, made by putting other elements into another crystal's structure, and relaxing or resizing it with learned potentials"}, "values": {"net_doping_per_cm3": [1e+18, 1e+19, 1e+20, 1e+21], "seebeck_coefficient_microvolt_per_K": {"300 K": [769, 571, 372, 168], "600 K": [819, 621, 422, 223], "900 K": [868, 669, 471, 275]}, "seebeck_coefficient_with_scattering_by_density_of_states_microvolt_per_K": {"300 K": [767, 568, 369, 164], "600 K": [825, 626, 428, 230], "900 K": [878, 680, 482, 286]}, "seebeck_coefficient_by_axis_microvolt_per_K": {"best conducting": {"300 K": [764, 566, 367, 161], "600 K": [804, 606, 408, 207], "900 K": [847, 649, 451, 253]}, "second": {"300 K": [842, 644, 447, 271], "600 K": [914, 716, 518, 318], "900 K": [934, 736, 537, 337]}, "third": {"300 K": [814, 616, 419, 235], "600 K": [904, 706, 508, 312], "900 K": [997, 800, 602, 407]}}, "conductivity_over_relaxation_time_1e18_per_ohm_m_s": {"300 K": [0.0014, 0.014, 0.14, 1.2], "600 K": [0.00073, 0.0073, 0.073, 0.67], "900 K": [0.00052, 0.0052, 0.052, 0.49]}, "conductivity_over_relaxation_time_by_axis_1e18_per_ohm_m_s": {"best conducting": {"300 K": [0.0038, 0.038, 0.38, 3.4], "600 K": [0.0019, 0.019, 0.19, 1.7], "900 K": [0.0013, 0.013, 0.12, 1.2]}, "second": {"300 K": [0.00021, 0.0021, 0.02, 0.2], "600 K": [0.00024, 0.0024, 0.024, 0.25], "900 K": [0.00025, 0.0025, 0.025, 0.25]}, "third": {"300 K": [6.1e-05, 0.00061, 0.006, 0.056], "600 K": [5.6e-05, 0.00056, 0.0056, 0.055], "900 K": [6.6e-05, 0.00066, 0.0066, 0.067]}}, "fermi_level_below_the_valence_band_top_eV": {"300 K": [-0.2, -0.14, -0.08, -0.01], "600 K": [-0.43, -0.31, -0.19, -0.07], "900 K": [-0.68, -0.5, -0.32, -0.14]}, "conductivity_mass_in_electron_masses": {"300 K": [21, 21, 21, 23], "600 K": [38, 38, 39, 42], "900 K": [54, 54, 54, 57]}, "seebeck_mass_in_electron_masses": {"300 K": [8.4, 8.4, 8.3, 7.2], "600 K": [6.2, 6.2, 6.2, 5.9], "900 K": [6.0, 6.0, 6.0, 6.0]}, "highest_power_factor_over_relaxation_time_1e10_W_per_m_K2_s": {"300 K": 3.5, "600 K": 3.3, "900 K": 3.7}, "doping_at_that_power_factor_per_cm3": {"300 K": 7e+20, "600 K": 1e+21, "900 K": 1e+21}, "seebeck_coefficient_at_that_power_factor_microvolt_per_K": {"300 K": 196, "600 K": 223, "900 K": 275}, "gap_of_these_bands_eV": 8.59}, "ground_state": {"method": "r²SCAN", "program": "dft", "energy_above_hull_meV_per_atom": 11, "magnetic_order": "none"}, "notes_on_the_results": {"notes": ["The holes are so heavy that they may hop rather than move in bands, which the calculation assumes.", "The bands are r²SCAN's, corrected by a fit to HSE06's own levels at 38 k-points. Near the edges the fit misses a point that is left out of it by about 2 meV, on average.", "The bands have a gap of 8.59 eV, against a gap of 7.12 eV in r²SCAN with spin–orbit coupling.", "Within 0.3 eV of their top, the valence bands have maxima at the zone-boundary point k = (0.5, 0, −0.5) (one valley, in one spin–orbit branch), at the zone-boundary point k = (0.5, 0, 0) (one valley, in one spin–orbit branch), at Γ (one valley, 0.09 eV lower) and at the zone-boundary point k = (0, 0, 0.5) (one valley, 0.17 eV lower). Here k is in the reciprocal axes of the conventional cell. Valleys with a barrier of under 15 meV between them count as one. Where the coupling parts the spins, a valley that is named for a point may lie beside it.", "The values without an axis are for grains of all orientations side by side. In so low a symmetry the axes are the conductivity's principal ones, which are found anew at each doping and temperature. It can conduct under 5% as well along the third as it does at best, so the coefficient there is of little use.", "The highest power factor is sought among the dopings of 10¹⁷ to 10²¹ per cm³ that give the coefficient the carriers' own sign, and leave the Fermi level within 0.5 eV of the gap. At 600 and 900 K it is still rising at one of those limits.", "The remaining notes are on the crystal's structure and ground state.", "The crystal lies 11 meV per atom above another structure of this formula, one built by analogy with a form of YPtF₇, in space group P2_1/c."]}, "run_times": {"this_property": ["r²SCAN+SOC single point with band energies, 5 runs (18 atoms, 36 k-points): from 23 s (bands at 8 k-points) to 1.7 min (bands at 82 k-points) on 16 vCPUs (Intel Xeon), summing to 3.5 min.", "Gaussian-process model of a hybrid's correction to the bands, 3 runs: 1 s each on 4 vCPUs (Intel Xeon), summing to 3 s.", "HSE06+SOC single point with band energies, 2 runs (18 atoms, 18 k-points, light settings): 5.7 min (bands at 12 k-points) and 7.2 min (bands at 18 k-points) on 16 vCPUs (Intel Xeon).", "BoltzTraP2, band interpolation and Boltzmann transport (18 atoms, 36 bands, 100 irreducible k-points): 10 s on 4 vCPUs (Intel Xeon).", "BoltzTraP2, band interpolation and search for valleys (18 atoms, 36 bands, 100 irreducible k-points): 3 s on 4 vCPUs (Intel Xeon).", "Together these used 4.4 vCPU-hours."]}}